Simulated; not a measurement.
{"formula": "Ta2Nb3O12", "space_group": "Pbcn", "property": "Bader charges", "method": {"name": "r²SCAN, with Bader's analysis of the density", "program": "our DFT code", "known_error": "In our tests on over 100 crystals, our DFT code's and VASP's mean charges of an element differed by 0.01 e in the median, and by about 0.3 e at most, in perchlorates, where our DFT code's match a calculation with all the electrons."}, "notes": ["A Bader charge is not an oxidation state: in a salt it's usually smaller, and in an alloy it also counts how the atoms share the space.", "Our own script averages the atoms' charges, and gives any maximum of the density on a bond between two like atoms of a non-metal or metalloid to those atoms.", "Electrons between the atoms, as in an electride, count as an atom's unless the density has a maximum there.", "The values leave out spin–orbit coupling.", "The remaining notes are on the crystal's structure and ground state.", "Without a U, r²SCAN can turn an insulating oxide or halide with moments into a metal.", "r²SCAN can give a metal moments that are too large, or that the real one lacks, and can choose the wrong order."], "caution": "The crystal's structure or ground state is in some doubt; see the notes after the results.", "structure": {"cell": {"a": 13.411, "b": 9.568, "c": 9.656}, "sites": [["Ta", "8d", 0.1184, 0.2492, 0.0316], ["Nb", "4c", 0, 0.9738, 0.25], ["Nb", "8d", 0.1431, 0.3906, 0.3866], ["O", "8d", 0.0233, 0.313, 0.4374], ["O", "8d", 0.0694, 0.138, 0.8735], ["O", "8d", 0.0887, 0.0872, 0.1558], ["O", "8d", 0.1377, 0.4183, 0.9181], ["O", "8d", 0.1603, 0.3546, 0.1996], ["O", "8d", 0.2459, 0.3136, 0.492]], "relaxed_in": "r²SCAN", "starting_structure": "a calculated one from the Materials Project"}, "values": {"mean_charges_e": {"Ta": 3.03, "Nb": 2.73, "O": -1.19}, "mean_basin_volumes_Å3": {"Ta": 9.3, "Nb": 12.4, "O": 18.4}}, "ground_state": {"method": "r²SCAN", "program": "our DFT code", "energy_above_hull_meV_per_atom": 98, "magnetic_order": "ferromagnetic", "kind_of_order_is_decided_in_this_method": false}, "notes_on_the_results": {"notes": ["The basins leave out 11% of the cell, where the density is under 0.001 electrons per bohr³.", "The remaining notes are on the crystal's structure and ground state.", "The crystal's relaxation began in space group P2_1/c with 68 atoms in the primitive cell, and ended within 0.03 Å of the higher symmetry of space group Pbcn.", "The magnetic order is undecided, since the lowest states are too close to rank with confidence.", "The ground state's Fermi level lies about 0.4 eV above a gap of about 3.7 eV, with 4 electrons between them for every 68 atoms."]}, "run_times": {"this_property": ["Our DFT code, r²SCAN single point with Bader charges (68 atoms, 72 k-points, spin-polarised): 4.1 min on 16 vCPUs (AMD EPYC)."]}}